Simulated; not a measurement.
{"formula": "FeSi", "space_group": "P2_13", "property": "the optical frequencies, with the atoms that move in each", "method": {"name": "lattice dynamics at Γ, starting from the crystal as relaxed in LDA", "program": "our DFT code", "run_in": "LDA", "as_run": ["Our DFT code calculated the vibrations at Γ by perturbation theory in LDA, for the relaxed crystal."], "in_general": "The harmonic frequencies at the zone centre of the primitive cell are calculated in the ground state's own method and magnetic order, for a metal or an insulator. They leave out the longitudinal shift, anharmonicity and the rest of the zone, so they can't show that a crystal is stable. Against 15 or more crystals' measurements, r²SCAN's and HSE06's highest frequency was typically 2 or 3% off, more if soft. Our DFT code gives the force constants, or VASP the forces on displaced atoms, from which our own scripts take them. The scripts impose the crystal's symmetry and the acoustic sum rule, and find the modes."}, "notes": ["Our DFT code calculated the vibrations at Γ by perturbation theory in LDA, for the relaxed crystal."], "structure": {"cell": {"a": 4.369}, "sites": [["Fe", "4a", 0.1131, 0.1131, 0.1131], ["Si", "4a", 0.4091, 0.4091, 0.4091]], "relaxed_in": "LDA", "starting_structure": "a calculated one from the Materials Project"}, "values": {"lowest_optical_vibration_at_Γ_in_cm⁻¹": 216, "highest_vibration_at_Γ_without_the_longitudinal_shift_in_cm⁻¹": 485}, "notes_on_the_results": {"notes": ["Optical vibrations at Γ in cm⁻¹, each with the element that has the largest share of its kinetic energy: 216 (×2, 57% Fe), 236 (×3, 68% Fe), 252 (99% Fe), 313 (×3, 66% Fe), 356 (×3, 53% Si), 359 (×2, 57% Si), 382 (×3, 66% Si), 418 (99% Si), 485 (×3, 81% Si). In a polar crystal these are the transverse frequencies.", "Each element's frequency in cm⁻¹, if one of its atoms moved in every primitive cell, all in step, with the other atoms held, as a root mean square over sites and directions: Fe 288 and Si 363. The root mean square of all the frequencies at Γ, with the three acoustic ones as zero, is 327 cm⁻¹."]}, "run_times": {"this_calculation": ["Our DFT code, LDA DFPT Γ-point phonons with their ground state (8 atoms, 432 k-points): 28 s on 16 vCPUs (Intel Xeon)."]}}